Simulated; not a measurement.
{"formula": "La6FeGa2", "space_group": "P-62m", "property": "relaxed structure and formation energy", "method": {"name": "r²SCAN", "program": "dft", "known_error": "On magnetic metals in our tests, it missed measured formation enthalpies by 0.08 eV per atom and volumes by 2% on average. Its competing phases and elements may have used any of our builds. Put on one zero, their energies agreed within 0.13 meV per atom in nine of ten, but about one magnetic run in fifty ended in another state."}, "notes": ["A learned potential took the relaxation's first steps, and DFT finished it. No distortion of lower symmetry was looked for, except any that an order of spins or orbitals brings, so the crystal may be unstable against one.", "The hull is built from a list of measured and predicted phases of these elements, in the same method. Most of those were relaxed by a learned potential and then loosely by DFT, which in a few left the potential's cell as it was.", "In our tests the cohesive energies of 22 transition metals missed by 0.4 eV per atom on average, and a compound carries its elements' errors in proportion.", "The states at the Fermi level are averaged over about 0.1 eV.", "A label such as La1 counts that element's sites, in the structure's order.", "The formation energy is relative to double hcp La, ferromagnetic bcc Fe and α-Ga.", "Our list of phases has no other structure of this formula, so none was compared.", "r²SCAN puts the magnetic metals Cr, Fe and Co too low in energy beside many of their compounds, so one that has been made can seem unstable, most of all where that element is among its competing phases. In our tests, the formation energies of CoSb, Co₂P, Zr₂Co, HfCo₂, FeGe, FeSi and Cr₃Si lay about 0.1 to 0.2 eV per atom above measured ones, but those of Pt's alloys with Cr or Fe (CrPt₃, FePt, FePt₃ and Fe₃Pt) lay about as far below.", "r²SCAN can give a metal moments that are too large, or that the real one lacks, and can choose the wrong order."], "caution": "Some of these results are doubtful; see the notes after them.", "values": {"formation_energy_eV_per_atom": -0.282, "energy_above_hull_meV_per_atom": 56, "cohesive_energy_eV_per_atom": 4.05, "band_gap_eV": 0.0, "states_at_fermi_level_per_eV_per_atom": 0.68, "unenhanced_sommerfeld_coefficient_mJ_per_K2_per_mol_of_atoms": 1.61, "density_g_per_cm3": 6.44, "volume_Å3_per_atom": 29.48, "magnetic_order": "antiferromagnetic", "kind_of_order_is_decided_in_this_method": true, "net_moment_μB_per_formula_unit": 0.0, "dimensions_of_bonding": 3, "is_polar": false, "nearest_neighbours_Å": {"La–Fe": 3.02, "La–Ga": 3.17}, "neighbours": {"La1": "4 Ga at 3.36 Å, 1 Fe at 3.41 Å and 6 La (2 at 3.62 and 4 at 3.76 Å)", "La2": "2 Fe at 3.02 Å, 2 Ga at 3.17 Å and 8 La (2 at 3.34, 2 at 3.62 and 4 at 3.76 Å)", "Fe": "9 La (6 at 3.02 and 3 at 3.41 Å)", "Ga": "9 La (3 at 3.17 and 6 at 3.36 Å) [tricapped trigonal prism]"}, "lowest_mixture_of_other_formulas": [{"formula": "La3Ga", "space_group": "P2_1/c", "share_of_atoms": 0.889, "formation_energy_eV_per_atom": -0.38, "structure_is_from": "our own calculations"}, {"formula": "Fe", "share_of_atoms": 0.111}], "energy_above_that_mixture_meV_per_atom": 56}, "structure": {"cell": {"a": 8.126, "c": 4.64}, "sites": [["La", "3f", 0.42, 0, 0], ["La", "3g", 0.7625, 0, 0.5], ["Fe", "1a", 0, 0, 0], ["Ga", "2d", "1/3", "2/3", 0.5]], "relaxed_in": "r²SCAN", "before_relaxation": {"source": "a calculated one from the Alexandria database", "space_group": "P-62m", "cell": {"a": 8.646, "c": 3.959}, "sites": [["La", "3f", 0.4084, 0, 0], ["La", "3g", 0.7688, 0, 0.5], ["Fe", "1a", 0, 0, 0], ["Ga", "2d", "1/3", "2/3", 0.5]]}}, "notes_on_the_results": {"notes": ["The crystal's relaxation moved far from the starting structure.", "A non-collinear magnetic order, of which none was calculated, is likely to be lower.", "In its magnetic order, a distortion shifts atoms by up to 0.02 Å, which is averaged out in the structure that is given."]}, "run_times": {"relaxation_and_ground_state": ["The learned potential PET-OMat, first guess at the structure, which DFT may not use (9 atoms): 17 s on 4 vCPUs (AMD EPYC).", "r²SCAN single point, 9 runs: from 17 s (9 atoms, 200 k-points, light settings) to 1.7 min (9 atoms, 396 k-points, spin-polarised) on 4 vCPUs, summing to 8.7 min.", "r²SCAN single point, 7 runs (18 atoms, spin-polarised): from 17 s (100 k-points, light settings) to 47 s (180 k-points) on 16 vCPUs, summing to 3.8 min.", "r²SCAN relaxation, 3 runs (spin-polarised): from 18 s (9 atoms, 200 k-points, 2 steps) to 65 s (9 atoms, 225 k-points, 12 steps) on 16 vCPUs (AMD EPYC), summing to 2.4 min.", "r²SCAN single point with band energies (18 atoms, 180 k-points, bands at 72 k-points, spin-polarised): 2.1 min on 16 vCPUs (AMD EPYC).", "Together these used 2.8 vCPU-hours."]}}